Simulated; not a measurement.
{"formula": "Ca2MnPd4Ge3", "space_group": "P-4m2", "property": "plasma frequency and Fermi velocity", "method": {"name": "r²SCAN", "program": "The DFT code and BoltzTraP2 26.3.1", "known_error": "In our tests on 28 metals, its plasma frequencies missed the measured ones by 13% in the median and were mostly too high, most of all in the magnets Fe and FeSn, at 1.7 and 2.6 times the measured."}, "notes": ["BoltzTraP2 interpolated the bands from 918 irreducible k-points. The sums over the Fermi surface are at 300 K, without spin–orbit coupling. The plasma frequency is Drude's, unscreened. All electrons are taken to have one mean free path λ, which isn't calculated. Correlations that make electrons heavier are left out.", "These are the figures of the magnetic order that is given, and can change much with that order.", "The remaining notes are on the crystal's structure and ground state.", "r²SCAN can give a metal moments that are too large, or that the real one lacks, and can choose the wrong order."], "structure": {"cell": {"a": 4.213, "c": 10.564}, "sites": [["Ca", "2g", 0, 0.5, 0.2541], ["Mn", "1a", 0, 0, 0], ["Pd", "1c", 0.5, 0.5, 0.5], ["Pd", "1d", 0, 0, 0.5], ["Pd", "2g", 0, 0.5, 0.8607], ["Ge", "1b", 0.5, 0.5, 0], ["Ge", "2g", 0, 0.5, 0.6295]], "relaxed_in": "r²SCAN", "starting_structure": "a calculated one from the Alexandria database"}, "values": {"plasma_frequency_eV": 3.45, "rms_fermi_velocity_1e5_m_per_s": 4.27, "resistivity_times_mean_free_path_1e-16_ohm_m2": 18.5, "lowest_plasma_frequency_eV": 2.71, "highest_plasma_frequency_eV": 3.76, "resistivity_times_mean_free_path_along_best_axis_1e-16_ohm_m2": 15.5, "resistivity_times_mean_free_path_along_worst_axis_1e-16_ohm_m2": 30.3}, "ground_state": {"method": "r²SCAN", "program": "dft", "energy_above_hull_meV_per_atom": 50, "magnetic_order": "antiferromagnetic"}, "notes_on_the_results": {"notes": ["The plasma frequency is 3.76 eV in the ab plane and 2.71 along c, with a root mean square of 3.45. On their own k-mesh, these sums have 0.47 states per eV and atom at the Fermi level.", "The resistivity times λ is 15.5 × 10⁻¹⁶ Ω m² in the ab plane and 30.3 along c, with a harmonic mean of 18.5."]}, "run_times": {"this_property": ["r²SCAN single point with band energies, 12 runs (20 atoms, 243 k-points, spin-polarised): from 52 s (bands at 65 k-points) to 6.8 min (bands at 320 k-points) on 16 vCPUs, summing to 50 min.", "BoltzTraP2, band interpolation and Boltzmann transport, 5 runs (20 atoms, 18 bands): from 3 s (30 irreducible k-points) to 10 s (918 irreducible k-points) on 4 vCPUs (Intel Xeon), summing to 27 s.", "Together these used 13 vCPU-hours."]}}